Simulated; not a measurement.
{"formula": "Sr2CuSn3", "space_group": "Fmmm", "property": "plasma frequency and Fermi velocity", "method": {"name": "r²SCAN", "program": "The DFT code and BoltzTraP2 26.3.1", "known_error": "In our tests on 28 metals, its plasma frequencies missed the measured ones by 13% in the median and were mostly too high, most of all in the magnets Fe and FeSn, at 1.7 and 2.6 times the measured."}, "notes": ["BoltzTraP2 interpolated the bands from 258 irreducible k-points. The sums over the Fermi surface are at 300 K, without spin–orbit coupling. The plasma frequency is Drude's, unscreened. All electrons are taken to have one mean free path λ, which isn't calculated. Correlations that make electrons heavier are left out."], "structure": {"cell": {"a": 9.23, "b": 9.626, "c": 16.036}, "sites": [["Sr", "8f", 0.25, 0.25, 0.25], ["Sr", "8h", 0, 0.2408, 0], ["Cu", "8i", 0, 0, 0.3317], ["Sn", "8i", 0, 0, 0.1747], ["Sn", "16n", 0.2332, 0, 0.4125]], "relaxed_in": "r²SCAN", "starting_structure": "a calculated one from the Alexandria database"}, "values": {"plasma_frequency_eV": 1.75, "rms_fermi_velocity_1e5_m_per_s": 4.33, "resistivity_times_mean_free_path_1e-16_ohm_m2": 73.0, "lowest_plasma_frequency_eV": 1.33, "highest_plasma_frequency_eV": 1.92, "resistivity_times_mean_free_path_along_best_axis_1e-16_ohm_m2": 58.0, "resistivity_times_mean_free_path_along_worst_axis_1e-16_ohm_m2": 136}, "ground_state": {"method": "r²SCAN", "program": "dft", "energy_above_hull_meV_per_atom": 11, "magnetic_order": "none"}, "notes_on_the_results": {"notes": ["The plasma frequency is 1.92 eV along c, 1.92 along a and 1.33 along b, with a root mean square of 1.75. On their own k-mesh, these sums have 0.19 states per eV and atom at the Fermi level.", "The resistivity times λ is 58.0 × 10⁻¹⁶ Ω m² along c, 60.6 along a and 136 along b, with a harmonic mean of 73.0."]}, "run_times": {"this_property": ["r²SCAN single point with band energies, 5 runs (12 atoms, 147 k-points): from 12 s (bands at 45 k-points) to 58 s (bands at 320 k-points) on 16 vCPUs, summing to 2.9 min.", "BoltzTraP2, band interpolation and Boltzmann transport, 3 runs (12 atoms): from 3 s (5 bands, 45 irreducible k-points) to 4 s (7 bands, 258 irreducible k-points) on 4 vCPUs (AMD EPYC), summing to 10 s.", "Together these used 47 vCPU-minutes."]}}